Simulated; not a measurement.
{"formula": "NiPd4Ag", "space_group": "P4/mmm", "property": "relaxed structure and formation energy", "method": {"name": "r²SCAN", "program": "dft", "known_error": "On magnetic metals in our tests, it missed measured formation enthalpies by 0.08 eV per atom and volumes by 2% on average. Its competing phases and elements may have used any of our builds. Put on one zero, their energies agreed within 0.13 meV per atom in nine of ten, but about one magnetic run in fifty ended in another state."}, "notes": ["A learned potential took the relaxation's first steps, and DFT finished it. No distortion of lower symmetry was looked for, except any that an order of spins or orbitals brings, so the crystal may be unstable against one.", "The hull is built from a list of measured and predicted phases of these elements, in the same method. Most of those were relaxed by a learned potential and then loosely by DFT, which in a few left the potential's cell as it was.", "In our tests the cohesive energies of 22 transition metals missed by 0.4 eV per atom on average, and a compound carries its elements' errors in proportion.", "The states at the Fermi level are averaged over about 0.1 eV.", "A label such as Pd1 counts that element's sites, in the structure's order.", "The formation energy is relative to ferromagnetic fcc Ni, fcc Pd (ferromagnetic in r²SCAN, unlike the real metal; the moments lower that metal by about 10 meV per Pd atom) and fcc Ag.", "Our list of phases has no other structure of this formula, so none was compared.", "r²SCAN can give a metal moments that are too large, or that the real one lacks, and can choose the wrong order."], "caution": "Some of these results are doubtful; see the notes after them.", "structure": {"cell": {"a": 2.775, "c": 11.398}, "sites": [["Ni", "1a", 0, 0, 0], ["Pd", "2g", 0, 0, 0.3192], ["Pd", "2h", 0.5, 0.5, 0.1454], ["Ag", "1d", 0.5, 0.5, 0.5]], "relaxed_in": "r²SCAN", "before_relaxation": {"source": "a calculated one from the Alexandria database", "space_group": "P4/mmm", "cell": {"a": 2.795, "c": 11.621}, "sites": [["Ni", "1a", 0, 0, 0], ["Pd", "2g", 0, 0, 0.3191], ["Pd", "2h", 0.5, 0.5, 0.1465], ["Ag", "1d", 0.5, 0.5, 0.5]]}}, "values": {"formation_energy_eV_per_atom": -0.034, "energy_above_hull_meV_per_atom": 6, "cohesive_energy_eV_per_atom": 4.02, "band_gap_eV": 0.0, "states_at_fermi_level_per_eV_per_atom": 0.61, "unenhanced_sommerfeld_coefficient_mJ_per_K2_per_mol_of_atoms": 1.43, "density_g_per_cm3": 11.21, "volume_Å3_per_atom": 14.62, "magnetic_order": "ferromagnetic", "kind_of_order_is_decided_in_this_method": false, "net_moment_μB_per_formula_unit": 1.8, "dimensions_of_bonding": 3, "is_polar": false, "nearest_neighbours_Å": {"Ni–Pd": 2.57, "Ag–Ag": 2.77, "Pd–Pd": 2.77}, "neighbours": {"Ni": "8 Pd at 2.57 Å and 4 Ni at 2.77 Å [cuboctahedron]", "Pd1": "8 Pd (4 at 2.77 and 4 at 2.79 Å) and 4 Ag at 2.85 Å [cuboctahedron]", "Pd2": "4 Ni at 2.57 Å and 8 Pd (4 at 2.77 and 4 at 2.79 Å) [cuboctahedron]", "Ag": "4 Ag at 2.77 Å and 8 Pd at 2.85 Å [cuboctahedron]"}, "lowest_mixture_of_other_formulas": [{"formula": "NiPd3", "space_group": "P4/mmm", "share_of_atoms": 0.667, "formation_energy_eV_per_atom": -0.023, "structure_is_by_analogy": true}, {"formula": "PdAg", "space_group": "R-3m", "share_of_atoms": 0.333, "formation_energy_eV_per_atom": -0.076, "structure_is_from": "the Materials Project"}], "energy_above_that_mixture_meV_per_atom": 6}, "notes_on_the_results": {"notes": ["The magnetic order is undecided, since the lowest states are too close to rank with confidence."]}, "run_times": {"relaxation_and_ground_state": ["The learned potential PET-OMat, first guess at the structure, which DFT may not use (6 atoms): 9 s on 4 vCPUs (AMD EPYC).", "r²SCAN single point, 10 runs: from 10 s (6 atoms, 98 k-points, spin-polarised) to 31 s (12 atoms, 242 k-points, spin-polarised, light settings) on 4 vCPUs (AMD EPYC), summing to 3.2 min.", "r²SCAN single point, 5 runs (spin-polarised): from 25 s (12 atoms, 648 k-points) to 35 s (24 atoms, 128 k-points, light settings) on 16 vCPUs (AMD EPYC), summing to 2.5 min.", "r²SCAN relaxation (6 atoms, 400 k-points, spin-polarised, 5 steps): 24 s on 4 vCPUs (AMD EPYC).", "r²SCAN relaxation (6 atoms, 972 k-points, spin-polarised, 5 steps): 14 s on 16 vCPUs (AMD EPYC).", "r²SCAN single point, 2 runs (12 atoms, 256 k-points, spin-polarised, light settings): 18 to 22 s each on 16 vCPUs (AMD EPYC).", "r²SCAN single point with band energies (6 atoms, 1,296 k-points, bands at 241 k-points, spin-polarised): 18 s on 16 vCPUs (AMD EPYC).", "Together these used 74 vCPU-minutes."]}}